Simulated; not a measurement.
{"formula": "MnNi2", "space_group": "Cmcm", "property": "magnetic ground state among collinear orders", "method": {"name": "r²SCAN", "program": "dft", "known_error": "On metals of V to Ni other than oxides and halides in our tests, it told rightly whether a magnet has a net moment or is an antiferromagnet in 82 of 96, made strong magnets' net moments 14% too large on average, and gave moments to 13 of 22 that have no magnetic order. Its competing phases and elements may have used any of our builds. Put on one zero, their energies agreed within 0.13 meV per atom in nine of ten, but about one magnetic run in fifty ended in another state."}, "notes": ["The moments are spins alone, and a site's is that within a sphere whose radius is about 0.4 of its atom's shortest bond.", "A label such as Ni1 counts that element's sites, in the structure's order.", "Moments that are too large can reverse the polarisation's sign, as they do in iron.", "In our tests r²SCAN made most magnetic metals' net moments too large, a few by over half. A weak moment can be several times too large, and even a large one may not be real.", "r²SCAN's large moments on Mn made several metals' volumes over 5% too large in our tests."], "caution": "Some of these results are doubtful; see the notes after them.", "values": {"magnetic_order": "ferromagnetic", "kind_of_order_is_decided_in_this_method": true, "net_moment_μB_per_formula_unit": 4.97, "magnetisation_T": 1.67, "site_moments_μB": {"Mn": 3.57, "Ni1": 0.82, "Ni2": 0.66}, "spin_polarisation_at_fermi_level_percent": -40, "list_of_orders": [{"order": "parallel spins", "energy_meV_per_magnetic_atom": 0}, {"order": "spins opposed in none of the Mn–Mn pairs at 2.70 Å and all at 4.31 Å", "energy_meV_per_magnetic_atom": 13.7}, {"order": "spins opposed in all of the Mn–Mn pairs at 2.70 Å and all at 4.31 Å", "energy_meV_per_magnetic_atom": 16.5}, {"order": "spins opposed in all of the Mn–Mn pairs at 2.70 Å and none at 4.31 Å", "energy_meV_per_magnetic_atom": 22}]}, "structure": {"cell": {"a": 3.435, "b": 10.926, "c": 3.699}, "sites": [["Mn", "4c", 0, 0.09, 0.25], ["Ni", "4c", 0, 0.4132, 0.25], ["Ni", "4c", 0, 0.7517, 0.25]], "relaxed_in": "r²SCAN", "starting_structure": "a calculated one from the Alexandria database"}, "ground_state": {"method": "r²SCAN", "program": "dft", "energy_above_hull_meV_per_atom": 69}, "notes_on_the_results": {"notes": ["By their coarse meshes of k-points, the list's energies can be several meV off.", "The polarisation is averaged over about 0.1 eV, and is negative since it favours the minority spin.", "Another structure of this formula, one built by analogy with a form of MnPd₂, in space group Pnma, lies 12 meV per atom below the crystal.", "This is the lowest state found from 11 collinear starts. The list's distances and energies, per Mn or Ni atom, are from rougher runs with fewer k-points, on the structure relaxed from parallel spins. With the two compared states relaxed and with the full k-points, the best other state (spins opposed in all of the pairs at 2.70 Å and all at 4.31 Å) lies 5.7 meV per Mn or Ni atom higher. The list leaves out further states, from +32 up.", "The best other state, which lay at +16.5 meV per Mn or Ni atom in the rougher runs, has relaxed into a structure that differs from the ground state's by a strain of up to 3.4% and shifts of up to 0.04 Å. A start with parallel spins that is relaxed from there reaches no clearly lower form."]}}